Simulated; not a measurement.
{"material": "P4₂/mnm IrO₂(110) on Pm-3m CuAu₃(100)", "family": "joints between two conductors", "design": {"substrate": "CuAu3", "film": "IrO2", "fit": 1}, "method": "One abrupt interface between two stoichiometric slabs in vacuum, at 0 K, with the film strained to the substrate. Indices are on the axes of each space group's standard setting. Each crystal was relaxed beforehand in r²SCAN+rVV10 in VASP. The learned potential PET-MAD ranked its faces and endings, and with D3 chose the arrangement, and but for magnetic metals and some other magnets set the film's thinning and inner displacements and each slab's far face, which DFT holds as they are. r²SCAN+rVV10 in our DFT code (PAW, 480 eV, dipole correction) relaxed up to 6 Å on each side of the interface, and the same atoms of each slab alone, for up to three pairs of endings. The values are those of the pair with the highest work of separation less the cost of its two cuts, which is the potential's less what the bare slabs gain in DFT.", "check_against_measurements": {"summary": "The works were compared with published values for 30 pairs. The 6 pairs of solid elements, whose values rest on estimated surface energies, were 0.27 J/m² off (root mean square), but the 24 of a metal on a carbide, nitride or boride, mostly measured as liquid drops and then raised by 28% (the median by which the solid metals' calculated surface energies exceed their liquids' measured surface tensions), were 1.3 J/m² too high on average, and their differences hardly beat predicting none (1.15 against 1.26 J/m²). The work functions of 41 faces, nearly all of elements, were 0.31 eV off, and 0.11 eV too low on average. Works between other compounds, and the distance, are unchecked. About a fifth of the library was added after this comparison: most of its magnets, ordered alloys and semimetals, every crystal of over 24 atoms, and those with Pr, Nd or a noble gas.", "properties": {"work of separation": {"bar": "missed, with an error in a change of 1.18 J/m², against a bar of 0.45 and 1.44 for predicting no change", "least_change_taken_as_resolved": "1.45 J/m²"}, "contact potential": {"bar": "missed, with an error in a change of 0.41 eV, against a bar of 0.30 and 0.82 for predicting no change", "least_change_taken_as_resolved": "0.45 eV"}}}, "warnings": ["Nothing tests how far the two crystals would react in time, or whether this interface could be grown. Other faces, endings or oxygen contents can give very different values."], "substrate": {"formula": "CuAu3", "space_group": "Pm-3m", "lattice_lengths_A": [3.999, 3.999, 3.999], "face": "(100)", "cells_in_the_ending": 1, "outer_planes_before_relaxing": "CuAu, Au₂ at 2.0 Å", "on_the_relaxed_bare_face": "each element's outermost atom lies at a depth of 0.0 Å for Au and 0.2 Å for Cu", "bare_work_function_eV": 4.95}, "film": {"formula": "IrO2", "space_group": "P4_2/mnm", "lattice_lengths_A": [4.47, 4.47, 3.159], "face": "(110)", "cells_in_the_ending": 1, "outer_planes_before_relaxing": "O, Ir₂O₂ at 1.2 Å, O at 2.4 Å", "on_the_relaxed_bare_face": "each element's outermost atom lies at a depth of 0.0 Å for O and 1.2 Å for Ir", "note": "The lattice lengths are the unstrained crystal's, and the bare levels the strained film's.", "bare_work_function_eV": 6.03}, "fit": "4 cells of IrO₂(110) on 5 of CuAu₃(100), with [1-1-2] along [012], in 80.0 Å² and 156 atoms; the film is strained by +0.1% and +0.0% in the plane and +0.1% along its normal", "values": {"work_of_separation_J_per_m2": 2.19, "shortest_distance_across_A": 1.86, "contact_potential_eV": 1.08}, "standard_errors": {}, "definitions": {"work_of_separation_J_per_m2": "The energy to part the interface into two relaxed slabs, with the film still strained.", "shortest_distance_across_A": "The shortest distance between an atom of the substrate and one of the film.", "contact_potential_eV": "The film's work function less the substrate's, on the bare faces that join."}, "search": ["the learned potential PET-MAD, with D3's dispersion, relaxed 32 placings of 2 pairs of endings, and has a work of separation of 2.08 J/m² for this one", "CuAu₃ ends, before relaxing and in one cell of its face, in CuAu, Au₂ at 2.0 Å", "IrO₂ ends, before relaxing and in one cell of its face, in O, Ir₂O₂ at 1.2 Å, O at 2.4 Å"], "other_endings": ["in the same DFT with CuAu₃ ending in Au₂, CuAu at 2.0 Å, which ranks 0.62 J/m² behind: contact potential +0.98 eV and work of separation 1.57 J/m², with a bare work function of 5.06 eV for CuAu₃ and O–Au nearest across (its joined cell's furthest atom, of Au, moved 0.39 Å)"], "bonding": "shortest distance across 1.86 Å (O–Cu, the film's atom first); contacts within 1.17 times their covalent radii and 0.7 Å of both atoms' shortest: O–Cu 5.0 per nm² at 1.86–2.11 Å, O–Au 2.5 per nm² at 2.11–2.20 Å, Ir–Cu 3.8 per nm² at 2.66–2.93 Å, Ir–Au 3.8 per nm² at 2.73–2.88 Å", "structure": {"cell_A": [[3.999, 7.998, 0.0], [-7.998, 3.999, 0.0], [0.0, 0.0, 38.4]], "symbols": "Au Au Cu Au Au Au Cu Au Au Au Cu Au Au Au Cu Au Au Au Cu Au Au Au Cu Au Au Au Cu Au Au Au Cu Au Au Au Cu Au Au Au Cu Au Au Au Cu Au Au Au Cu Au Au Au Cu Au Au Au Cu Au Au Au Cu Au O Ir Ir O O O O Ir Ir O O O O Ir Ir O O O O Ir Ir O O O O Ir Ir O O O O Ir Ir O O O O Ir Ir O O O O Ir Ir O O O O Ir Ir O O O O Ir Ir O O O O Ir Ir O O O O Ir Ir O O O O Ir Ir O O O O Ir Ir O O O O Ir Ir O O O O Ir Ir O O O", "substrate_atoms": 60, "positions_from_the_learned_potential_A": [[-4.0, 6.0, 7.48], [-2.0, 4.0, 7.48], [-4.0, 4.0, 9.42], [-2.0, 6.0, 9.46], [-4.0, 6.0, 11.45], [-2.0, 4.0, 11.45], [-3.97, 4.03, 13.57], [-2.0, 5.96, 13.5], [-4.02, 5.99, 15.59], [-1.93, 4.01, 15.59], [-3.1, 3.82, 17.86], [-2.05, 6.25, 17.62], [-4.0, 9.99, 7.48], [-2.0, 7.99, 7.48], [-4.0, 8.0, 9.42], [-2.0, 9.99, 9.46], [-4.0, 10.0, 11.45], [-2.0, 8.0, 11.45], [-3.96, 7.99, 13.44], [-1.89, 10.02, 13.46], [-3.97, 10.08, 15.24], [-1.97, 8.0, 15.39], [-4.18, 7.58, 17.83], [-2.53, 9.64, 17.56], [0.0, 2.0, 7.48], [-6.0, 4.0, 7.48], [-0.0, 0.0, 9.42], [-6.0, 6.0, 9.46], [0.0, 2.0, 11.45], [-6.0, 4.0, 11.45], [-4.0, 11.98, 13.35], [-5.9, 5.96, 13.44], [-0.05, 1.93, 15.12], [-5.95, 3.97, 15.56], [-3.83, 11.83, 17.68], [-6.59, 6.09, 17.26], [0.0, 6.0, 7.48], [-6.0, 7.99, 7.48], [-0.0, 4.0, 9.42], [2.0, 6.0, 9.46], [0.0, 6.0, 11.45], [-6.0, 8.0, 11.45], [-0.02, 4.03, 13.44], [1.94, 6.02, 13.44], [0.05, 5.95, 15.6], [-5.96, 8.0, 15.36], [-0.37, 4.29, 17.84], [2.49, 5.87, 17.4], [0.0, 9.99, 7.48], [2.0, 7.99, 7.48], [-0.0, 8.0, 9.42], [-2.0, 2.0, 9.46], [-4.0, 2.0, 11.45], [2.0, 8.0, 11.45], [-0.01, 7.97, 13.48], [-2.14, 2.01, 13.46], [-3.97, 2.1, 15.71], [1.93, 8.0, 15.52], [-0.15, 8.05, 17.26], [-1.43, 1.81, 17.58], [-3.66, 10.27, 30.92], [-4.65, 3.28, 29.69], [-3.15, 8.77, 29.77], [-1.29, 9.39, 29.81], [-3.01, 2.15, 29.81], [-3.65, 10.27, 28.52], [-4.69, 3.26, 27.77], [-3.67, 10.26, 26.57], [-0.17, 9.76, 26.57], [-2.32, 2.38, 26.59], [-2.02, 9.15, 26.57], [-4.67, 3.26, 25.35], [-3.67, 10.26, 24.61], [-4.67, 3.26, 23.4], [-3.17, 8.77, 23.38], [-1.32, 9.38, 23.39], [-3.02, 2.15, 23.38], [-3.68, 10.27, 22.14], [-4.72, 3.25, 21.45], [-3.67, 10.26, 20.09], [-0.17, 9.76, 20.25], [-2.34, 2.38, 20.26], [-2.01, 9.13, 20.14], [-4.58, 3.28, 18.98], [-2.66, 7.27, 30.92], [0.35, 8.27, 29.69], [-2.15, 5.77, 29.77], [-0.29, 6.39, 29.81], [1.99, 7.15, 29.81], [-2.66, 7.27, 28.52], [0.31, 8.26, 27.77], [-2.67, 7.26, 26.57], [0.83, 6.76, 26.57], [2.67, 7.38, 26.59], [-1.02, 6.15, 26.57], [0.33, 8.26, 25.35], [-2.67, 7.26, 24.61], [0.33, 8.26, 23.4], [-2.17, 5.77, 23.39], [-0.32, 6.38, 23.4], [1.98, 7.15, 23.39], [-2.67, 7.28, 22.17], [0.33, 8.26, 21.46], [-2.68, 7.25, 20.17], [0.81, 6.76, 20.25], [2.66, 7.37, 20.14], [-1.03, 6.15, 20.25], [0.35, 8.27, 19.03], [-1.66, 4.27, 30.92], [1.35, 5.28, 29.69], [-1.15, 2.78, 29.77], [0.7, 3.39, 29.81], [-5.01, 8.15, 29.81], [-1.66, 4.27, 28.52], [1.31, 5.26, 27.77], [-1.67, 4.27, 26.57], [1.83, 3.76, 26.57], [-4.32, 8.38, 26.59], [-0.02, 3.15, 26.57], [1.33, 5.26, 25.35], [-1.67, 4.26, 24.61], [1.32, 5.26, 23.4], [-1.17, 2.76, 23.38], [0.68, 3.38, 23.4], [-5.02, 8.15, 23.39], [-1.65, 4.26, 22.18], [1.3, 5.26, 21.46], [-1.68, 4.26, 20.19], [1.81, 3.76, 20.28], [-4.34, 8.39, 20.15], [-0.03, 3.13, 20.19], [1.16, 5.19, 18.98], [-0.66, 1.27, 30.92], [-5.65, 6.28, 29.69], [3.85, 7.77, 29.77], [-6.29, 4.39, 29.81], [-4.01, 5.15, 29.81], [-0.66, 1.27, 28.52], [-5.69, 6.26, 27.77], [-0.67, 1.27, 26.57], [-5.17, 4.76, 26.57], [-3.32, 5.38, 26.59], [-7.02, 4.15, 26.57], [-5.67, 6.26, 25.35], [-0.67, 1.26, 24.61], [-5.67, 6.26, 23.4], [3.83, 7.76, 23.37], [-6.32, 4.38, 23.39], [-4.02, 5.15, 23.39], [-0.65, 1.26, 22.16], [-5.67, 6.25, 21.46], [-0.7, 1.26, 20.15], [-5.16, 4.76, 20.23], [-3.32, 5.37, 20.28], [-7.02, 4.16, 20.05], [-5.5, 6.35, 19.03]], "relaxed_positions_A": [[-4.0, 6.0, 7.48], [-2.0, 4.0, 7.48], [-4.0, 4.0, 9.42], [-2.0, 6.0, 9.46], [-4.0, 6.0, 11.45], [-2.0, 4.0, 11.45], [-3.96, 4.04, 13.61], [-1.98, 5.94, 13.52], [-4.01, 5.97, 15.62], [-1.92, 4.01, 15.64], [-3.08, 3.81, 17.92], [-2.06, 6.27, 17.64], [-4.0, 9.99, 7.48], [-2.0, 7.99, 7.48], [-4.0, 8.0, 9.42], [-2.0, 9.99, 9.46], [-4.0, 10.0, 11.45], [-2.0, 8.0, 11.45], [-3.94, 8.0, 13.46], [-1.85, 10.04, 13.49], [-3.96, 10.12, 15.25], [-1.95, 8.0, 15.39], [-4.25, 7.5, 17.88], [-2.57, 9.55, 17.59], [0.0, 2.0, 7.48], [-6.0, 4.0, 7.48], [-0.0, 0.0, 9.42], [-6.0, 6.0, 9.46], [0.0, 2.0, 11.45], [-6.0, 4.0, 11.45], [-4.01, 11.97, 13.33], [-5.88, 5.96, 13.46], [-0.06, 1.91, 15.12], [-5.96, 3.98, 15.64], [-3.75, 11.81, 17.83], [-6.64, 6.13, 17.28], [0.0, 6.0, 7.48], [-6.0, 7.99, 7.48], [-0.0, 4.0, 9.42], [2.0, 6.0, 9.46], [0.0, 6.0, 11.45], [-6.0, 8.0, 11.45], [-0.0, 4.02, 13.46], [1.92, 6.02, 13.47], [0.07, 5.92, 15.68], [-5.93, 8.0, 15.39], [-0.38, 4.3, 17.89], [2.54, 5.87, 17.44], [0.0, 9.99, 7.48], [2.0, 7.99, 7.48], [-0.0, 8.0, 9.42], [-2.0, 2.0, 9.46], [-4.0, 2.0, 11.45], [2.0, 8.0, 11.45], [-0.01, 7.95, 13.49], [-2.18, 2.03, 13.48], [-3.96, 2.13, 15.76], [1.89, 8.0, 15.54], [-0.19, 8.08, 17.3], [-1.42, 1.78, 17.6], [-3.67, 10.28, 30.93], [-4.66, 3.28, 29.7], [-3.16, 8.78, 29.79], [-1.3, 9.4, 29.83], [-3.02, 2.16, 29.82], [-3.66, 10.28, 28.53], [-4.7, 3.26, 27.78], [-3.68, 10.27, 26.59], [-0.18, 9.77, 26.58], [-2.33, 2.39, 26.6], [-2.03, 9.15, 26.58], [-4.68, 3.27, 25.36], [-3.68, 10.27, 24.62], [-4.68, 3.27, 23.41], [-3.18, 8.77, 23.4], [-1.33, 9.39, 23.41], [-3.03, 2.15, 23.41], [-3.68, 10.27, 22.17], [-4.72, 3.26, 21.46], [-3.68, 10.26, 20.15], [-0.17, 9.77, 20.27], [-2.34, 2.39, 20.29], [-2.01, 9.14, 20.16], [-4.59, 3.29, 19.0], [-2.67, 7.28, 30.93], [0.34, 8.28, 29.7], [-2.16, 5.78, 29.79], [-0.3, 6.4, 29.83], [1.98, 7.16, 29.82], [-2.66, 7.28, 28.53], [0.3, 8.26, 27.78], [-2.68, 7.27, 26.59], [0.82, 6.77, 26.58], [2.66, 7.38, 26.6], [-1.03, 6.15, 26.58], [0.32, 8.27, 25.36], [-2.68, 7.27, 24.62], [0.32, 8.27, 23.42], [-2.18, 5.77, 23.41], [-0.33, 6.39, 23.42], [1.97, 7.15, 23.41], [-2.66, 7.29, 22.2], [0.32, 8.27, 21.48], [-2.68, 7.25, 20.21], [0.81, 6.77, 20.28], [2.65, 7.37, 20.19], [-1.03, 6.15, 20.26], [0.38, 8.28, 19.06], [-1.67, 4.28, 30.93], [1.34, 5.28, 29.7], [-1.16, 2.78, 29.79], [0.7, 3.4, 29.83], [-5.02, 8.16, 29.82], [-1.67, 4.28, 28.53], [1.3, 5.26, 27.78], [-1.68, 4.27, 26.59], [1.82, 3.77, 26.58], [-4.33, 8.38, 26.6], [-0.03, 3.15, 26.58], [1.32, 5.27, 25.36], [-1.68, 4.27, 24.62], [1.32, 5.27, 23.42], [-1.18, 2.76, 23.41], [0.67, 3.38, 23.42], [-5.03, 8.15, 23.4], [-1.66, 4.27, 22.21], [1.29, 5.27, 21.48], [-1.69, 4.27, 20.22], [1.81, 3.77, 20.3], [-4.34, 8.39, 20.2], [-0.03, 3.14, 20.21], [1.16, 5.2, 19.02], [-0.67, 1.28, 30.93], [-5.66, 6.28, 29.7], [3.84, 7.78, 29.79], [-6.3, 4.4, 29.83], [-4.02, 5.16, 29.82], [-0.67, 1.28, 28.53], [-5.7, 6.26, 27.78], [-0.68, 1.27, 26.59], [-5.18, 4.77, 26.58], [-3.33, 5.39, 26.6], [-7.03, 4.15, 26.58], [-5.68, 6.27, 25.36], [-0.68, 1.27, 24.62], [-5.68, 6.27, 23.42], [3.82, 7.77, 23.4], [-6.33, 4.38, 23.41], [-4.03, 5.15, 23.41], [-0.65, 1.27, 22.19], [-5.68, 6.26, 21.48], [-0.7, 1.27, 20.18], [-5.16, 4.76, 20.26], [-3.33, 5.38, 20.29], [-7.01, 4.16, 20.06], [-5.52, 6.35, 19.06]], "largest_force_eV_per_A": 0.027}, "run_times": ["structure search with the learned potential PET-MAD and D3 (156 atoms): 538 s on 16 vCPUs (AMD EPYC).", "r²SCAN+rVV10 relaxation of a slab in our DFT code, 5 runs (60 to 156 atoms): 31 to 862 s each on 16 vCPUs (AMD EPYC, Intel Xeon).", "r²SCAN+rVV10 single point of a slab in our DFT code, 5 runs (60 to 156 atoms): 38 to 504 s each on 16 vCPUs (AMD EPYC, Intel Xeon)."]}